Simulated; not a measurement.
{"formula": "Al2(HPO3)3", "space_group": "P6_3/m", "property": "effective masses", "method": {"name": "r²SCAN without spin–orbit coupling or phonons, as the bare bands' conductivity masses, averaged over each edge's carriers at 300 K", "program": "The DFT code and BoltzTraP2 26.3.1", "known_error": "We have no test on bands as narrow as its holes', whose masses depend strongly on the functional, and whose real carriers often hop as small polarons, while in our tests the electrons' masses of 12 semiconductors were 8% off HSE06's."}, "notes": ["A carrier's mass is the harmonic mean over directions.", "The distance to the next band is the least at one k-point, among the states within 0.1 eV of the edge.", "The remaining notes are on the crystal's structure and ground state.", "The gap in r²SCAN is typically 20 to 30% too narrow, by our tests."], "structure": {"cell": {"a": 7.878, "c": 7.105}, "sites": [["Al", "4f", "1/3", "2/3", 0.0555], ["H", "6h", 0.0152, 0.1764, 0.25], ["P", "6h", 0.3612, 0.0495, 0.25], ["O", "6h", 0.1367, 0.5175, 0.25], ["O", "12i", 0.1654, 0.7217, 0.571]], "relaxed_in": "r²SCAN", "starting_structure": "a measured one from the Crystallography Open Database"}, "values": {"electron_mass_mₑ": 2.4, "electron_masses_by_direction_mₑ": {"in the ab plane": 2.2, "along c": 3.1}, "electron_density_of_states_mass_mₑ": 2.3, "effective_density_of_conduction_states_at_300_K_per_cm3": 8.6e+19, "conduction_bottom_at": "Γ", "distance_to_the_next_conduction_band_eV": 0.0, "hole_mass_mₑ": 8.2, "hole_masses_by_direction_mₑ": {"in the ab plane": 29, "along c": 3.4}, "hole_density_of_states_mass_mₑ": 13, "effective_density_of_valence_states_at_300_K_per_cm3": 1.1e+21, "valence_top_at": "M", "distance_to_the_next_valence_band_eV": 0.0}, "ground_state": {"method": "r²SCAN", "program": "dft", "energy_above_hull_meV_per_atom": 0, "magnetic_order": "none"}, "run_times": {"this_property": ["r²SCAN single point with band energies, 4 runs (34 atoms, 36 k-points): from 13 s (bands at 24 k-points) to 22 s (bands at 133 k-points) on 16 vCPUs, summing to 77 s.", "BoltzTraP2, band interpolation and Boltzmann transport (34 atoms, 10 bands, 125 irreducible k-points): 4 s on 4 vCPUs (AMD EPYC).", "Together these used 21 vCPU-minutes."]}}